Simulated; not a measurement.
{"formula": "YAsS3", "space_group": "Ama2", "property": "lattice thermal conductivity", "of": {"temperature_K": 600}, "method": {"name": "the phonons' Boltzmann equation with three-phonon, four-phonon and isotope scattering, and wave-like tunnelling between branches, on forces from r²SCAN+rVV10", "program": "The DFT code, phono3py 4.13 and FourPhonon 1.3, with our own scripts for the force constants", "known_error": "In our test of r²SCAN near 300 K on 7 crystals with such strongly damped phonons, it was typically a factor of 1.4 from the measured value, and mostly too low."}, "notes": ["The crystal is taken as perfectly ordered, and any mixing of its elements on one kind of site, as in a solid solution, would usually lower the conductivity, and greatly if their masses differ widely.", "The conductivity is a mean over directions, for the perfect lattice as it is at 0 K, whether or not that survives to this temperature.", "The force constants were fitted to the forces in 142 randomly displaced supercells, with Born charges found by perturbation theory with r²SCAN.", "The strongest bonds set the cubic forces' share, which says little of a loosely held atom.", "The carriers' medians are weighted by the heat that each mode carries, and that of the free path needn't be the product of the other two. These medians follow whichever modes still carry the heat, so more scattering can raise them.", "Branches are counted from the lowest at each wavevector.", "The phonons' mesh has 1,134 wavevectors, and a listed mode's share of the heat is that of all its equivalent wavevectors together. The modes nearest Γ also stand for the longer waves that the mesh misses, so their shares, and those of the lowest frequencies, depend on the mesh. The four-phonon rates are sampled at random, so the lifetime and share of a mode that is scattered mostly that way can be far off.", "Tunnelling between branches is in the conductivity, and is left out of the shares of the heat and of the medians.", "An element's sites are numbered in the order in which the structure lists them.", "Wavevectors q are in the reciprocal axes of the conventional cell.", "The remaining notes are on the crystal's structure and ground state.", "The gap in r²SCAN+rVV10 is typically 20 to 30% too narrow, by our tests."], "caution": "Some of these results are doubtful; see the notes after them.", "values": {"conductivity_W_per_m_K": 0.74, "conductivity_by_axis_W_per_m_K": {"a": 0.86, "b": 0.79, "c": 0.57}, "isotopically_pure_conductivity_W_per_m_K": 0.74, "conductivity_in_100_nm_grains_W_per_m_K": 0.68, "conductivity_by_axis_within_one_100_nm_grain_W_per_m_K": {"a": 0.79, "b": 0.71, "c": 0.53}, "frequency_below_which_heat_is_carried_in_100_nm_grains_cm-1": {"50%": 41, "90%": 159}, "percent_of_heat_by_the_lowest_three_branches_in_100_nm_grains": 59, "lattice_thermal_diffusivity_mm2_per_s": 0.49, "isochoric_heat_capacity_MJ_per_m3_K": 1.51, "heat_carriers": {"median_free_path_nm": 4.6, "median_speed_km_per_s": 1.9, "median_lifetime_ps": 2.3, "percent_of_heat_capacity_that_carries_half_the_heat": 1.2}, "frequency_below_which_heat_is_carried_cm-1": {"50%": 35, "90%": 147}, "percent_of_heat_by_frequency_cm-1": {"0 to 25": 32, "25 to 50": 30, "50 to 75": 13, "75 to 100": 7, "100 to 125": 5, "125 to 150": 4, "150 to 175": 2, "175 to 200": 1, "200 to 225": 1, "over 225": 5}, "percent_of_heat_by_branch": {"1": 21, "2": 21, "3": 22, "4": 5, "5": 6, "6": 2, "7 to 30": 23}, "modes_that_carry_the_most_heat": [{"branch": 3, "at": "q = (1/7, 0, 0)", "equivalent_wavevectors": 2, "frequency_cm-1": 23, "speed_km_per_s": 4.7, "lifetime_ps": 14, "percent_of_heat": 2.9}, {"branch": 3, "at": "q = (1/7, 1/9, 0)", "equivalent_wavevectors": 4, "frequency_cm-1": 27, "speed_km_per_s": 4.0, "lifetime_ps": 9.7, "percent_of_heat": 2.8}, {"branch": 3, "at": "q = (0, 1/9, 0)", "equivalent_wavevectors": 2, "frequency_cm-1": 18, "speed_km_per_s": 3.4, "lifetime_ps": 20, "percent_of_heat": 2.4}, {"branch": 3, "at": "q = (1/7, 0, 1/9)", "equivalent_wavevectors": 4, "frequency_cm-1": 26, "speed_km_per_s": 4.0, "lifetime_ps": 6.7, "percent_of_heat": 1.9}, {"branch": 3, "at": "q = (1/7, 1/9, 1/9)", "equivalent_wavevectors": 8, "frequency_cm-1": 33, "speed_km_per_s": 3.5, "lifetime_ps": 4.7, "percent_of_heat": 1.8}, {"branch": 2, "at": "q = (0, 1/9, 0)", "equivalent_wavevectors": 2, "frequency_cm-1": 14, "speed_km_per_s": 2.9, "lifetime_ps": 18, "percent_of_heat": 1.6}, {"branch": 1, "at": "q = (1/7, 2/9, 1/9)", "equivalent_wavevectors": 8, "frequency_cm-1": 21, "speed_km_per_s": 3.0, "lifetime_ps": 6.2, "percent_of_heat": 1.6}, {"branch": 2, "at": "q = (1/7, 1/9, 1/9)", "equivalent_wavevectors": 8, "frequency_cm-1": 22, "speed_km_per_s": 2.4, "lifetime_ps": 8.1, "percent_of_heat": 1.5}], "heat_capacity_weighted_anharmonic_linewidth_percent_of_frequency": 7.9, "cubic_forces_at_classical_thermal_displacements_percent_of_harmonic": 27, "four_phonon_percent_of_heat_carrying_phonons_scattering": 23, "tunnelling_percent_of_conductivity": 36}, "structure": {"cell": {"a": 10.147, "b": 7.558, "c": 7.006}, "sites": [["Y", "4a", 0, 0, 0], ["As", "4b", 0.25, 0.1793, 0.3726], ["S", "4b", 0.25, 0.3858, 0.6089], ["S", "8c", 0.0794, 0.2913, 0.2028]], "relaxed_in": "r²SCAN+rVV10", "starting_structure": "a calculated one from the Alexandria database"}, "ground_state": {"method": "r²SCAN+rVV10", "program": "dft", "energy_above_hull_meV_per_atom": 82, "magnetic_order": "none"}, "notes_on_the_results": {"notes": ["The conductivity would be 22% higher without four-phonon scattering, and unchanged in the relaxation-time approximation.", "Our own correction for the longest sound waves, which phono3py's mesh samples poorly, gives 7% of the conductivity.", "The grains' walls are taken to scatter every phonon. The conductivity in grains includes 0.26 W/(m K) of tunnelling, which was calculated again with the walls' scattering added to the modes' widths. The values by axis within one grain include tunnelling.", "Tunnelling isn't calculated again for the mean values without four-phonon scattering and with one isotope of each element, but is held at 0.27 W/(m K).", "By the fitted force constants, the lowest optical mode at Γ is 48 cm⁻¹, moving the atoms mostly along b, with 45% of its kinetic energy on Y, 45% on S (45% on S2) and 10% on As; and the lowest mode of the waves that double the cell, at q = (1/2, 0, 0), is 22 cm⁻¹, with 42% of its kinetic energy on Y, 36% on S (28% on S2) and 22% on As. Under 40 cm⁻¹ the fit can be off by tens of cm⁻¹, and can hide a weak instability. A mode can be low because its atoms are heavy, so these shares needn't show which atom is held most loosely.", "At 600 K its phonons are strongly damped. Heat then also shifts their frequencies, which is left out, and can change the value by a third or more.", "A separate calculation of its harmonic spectrum, by frozen waves, found no imaginary mode at its own wavevectors."]}, "run_times": {"this_property": ["Drawing of randomly displaced supercells: 1 s on 4 vCPUs (AMD EPYC).", "r²SCAN+rVV10 single point, 146 runs: from 5 s (40 atoms, 8 k-points) to 16 s (50 atoms, 8 k-points) on 16 vCPUs (AMD EPYC), summing to 25 min.", "r²SCAN DFPT permittivity and Born charges with their ground state (10 atoms, 72 k-points, further k-points of its own for the field's response): 30 s on 16 vCPUs (AMD EPYC).", "phono3py and FourPhonon, phonon Boltzmann transport with three-phonon scattering and randomly sampled four-phonon processes, after a fit of force constants to given forces (10 atoms, 1,134 three-phonon q-points): 5.7 min on 16 vCPUs (AMD EPYC).", "Together these used 8.4 vCPU-hours."]}}